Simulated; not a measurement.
{"formula": "Y3Au2Ga4", "space_group": "C2/m", "property": "orbital make-up of the electronic states", "method": {"name": "r²SCAN, with Löwdin's projections of the states", "program": "our DFT code", "known_error": "In our tests on 61 crystals, our DFT code and VASP agreed within 0.05 eV on a centre and 1 point on a share nine times in ten, but another choice of orbitals often changes a share by 10 to 60% of itself, and typically moves a centre by 0.1 eV, or by 0.3 for an early metal's d and 0.7 for a metal's p."}, "notes": ["Our DFT code projects the states on free atoms' orbitals, made orthogonal by Löwdin's method, and our own script averages over energy, so counts and shares are approximate.", "A shell's centre is the mean energy of the middle 80% of its filled states, over all its element's atoms, and its marks are the means around their 10% and 90% points. Its count includes its share of the bonds, so a formally empty shell has one too.", "Energies are from the Fermi level, and states are counted down to −12 eV, or −17 for Y 4d, Ga 4s and Ga 4p. A shell may have gaps between its marks, so its centre is a mean and needn't be a level. Weight in a distant band can pull a mark far out, and the centre too.", "Densities of states are of both spins, and are converged to about 5%, except beside narrow peaks and in dips. Those at the Fermi level are averaged over about 0.1 eV, so beside a steep edge they take in its tail.", "The rest of the states lies in shells that aren't named, such as most elements' outer s, or in no orbital, as between the atoms. Most metals' empty p shells aren't projected on, so their neighbours' counts and shares take in part of that weight.", "The d shell of Y is wide enough to take in part of the neighbours' states, so its weight in the filled states and at the Fermi level can be too high.", "These states are calculated without spin–orbit coupling, which would split Au 5d."], "values": {"filled_shells": {"Y 4d": {"electrons_per_atom": 2.1, "centre_eV": -2.73, "lower_mark_eV": -7.0, "upper_mark_eV": -0.4}, "Au 5d": {"electrons_per_atom": 9.5, "centre_eV": -5.36, "lower_mark_eV": -6.2, "upper_mark_eV": -4.4}, "Ga 4s": {"electrons_per_atom": 1.1, "centre_eV": -6.98, "lower_mark_eV": -9.1, "upper_mark_eV": -2.8}, "Ga 4p": {"electrons_per_atom": 2.4, "centre_eV": -2.95, "lower_mark_eV": -6.9, "upper_mark_eV": -0.8}}, "states_at_the_fermi_level_per_eV_per_atom": 0.32, "mean_states_per_eV_per_atom_in_ranges_from_the_fermi_level": {"−1.5 to 0 eV": 0.45, "−0.3 to 0 eV": 0.34, "0 to 0.3 eV": 0.38, "0 to 1.5 eV": 0.47}, "shares_at_the_fermi_level_percent": {"Y 4d": 58, "Ga 4p": 24, "Au 5d": 4, "Ga 4s": 3, "the rest": 12}, "states_at_the_fermi_level_per_eV_per_atom_of_its_element": {"Y 4d": 0.56, "Au 5d": 0.053, "Ga 4s": 0.02, "Ga 4p": 0.17}}, "structure": {"cell": {"a": 10.651, "b": 4.46, "c": 8.423, "beta": 111.62}, "sites": [["Y", "2a", 0, 0, 0], ["Y", "4i", 0.3268, 0, 0.3446], ["Au", "4i", 0.3975, 0, 0.7282], ["Ga", "4i", 0.0267, 0, 0.3644], ["Ga", "4i", 0.2587, 0, 0.9243]], "relaxed_in": "r²SCAN", "starting_structure": "a calculated one from the Alexandria database"}, "ground_state": {"method": "r²SCAN", "program": "our DFT code", "energy_above_hull_meV_per_atom": 24, "magnetic_order": "none"}, "notes_on_the_results": {"notes": ["Within 1.5 eV of the Fermi level the density of states, per eV and atom and averaged over about 0.1 eV, is highest (0.64) at −1.35 eV. It stays above half of that from −2.53 to −0.53 eV, which reaches beyond those 1.5 eV. Within 1.5 eV of the Fermi level it is lowest (0.31) at +0.05 eV."]}, "run_times": {"this_property": ["Our DFT code, r²SCAN single point with density of states (9 atoms, 405 k-points, 2,304-point k-mesh for the density of states): 49 s on 16 vCPUs (AMD EPYC)."]}}